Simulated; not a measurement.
{"formula": "HoIr", "space_group": "Pm-3m", "property": "magnetic order and moments", "units": {"net spin moment": "μB per formula unit", "spin moment of Ir": "μB"}, "notes": ["An atom's calculated moment is the spin within a sphere whose radius is about 0.4 of its shortest bond. That isn't what is measured: in an ionic crystal it leaves out part of the ion's spin, a tenth in one test. So no difference from a measured moment is worked out.", "The measured volume is a single paper's, mostly at room temperature, and other papers' can differ from it by 1 or 2%.", "A ground state's magnetic order is among collinear orders.", "A ground state's net spin moment is of the spins alone.", "A ground state's spin moment of Ir is of the spin within an atomic sphere.", "A hybrid's magnetic order is among a few collinear orders from r²SCAN's search.", "The starting structure is a measured one from the Crystallography Open Database, with 2 atoms in the primitive cell.", "Our PAW files hold the 4f electrons of Ho in the core, as those of a trivalent ion, so its 4f moments and levels are left out unless a method treats that shell by name.", "Each ground state has the lowest of a few collinear magnetic orders, which needn't be the real crystal's.", "A method without structure_from relaxed the crystal itself. Its time sums all of its runs on this crystal, with any search of magnetic orders. A method with structure_from starts from that ground state, whose runs its time leaves out, and so does one with relaxed_again_from, which then relaxes the crystal by its own method. Runs on elements and free atoms, which many crystals share, are mostly left out too. Machines differ, so like runs' times can differ severalfold. K-points are counted before symmetry."], "calculated": {"the local density approximation": [{"method": "LDA", "program": "our DFT code", "values": {"magnetic order": "none", "net spin moment": 0.0, "spin moment of Ir": 0.0}, "volume_above_measured_percent": -4.7, "vCPU_hours": 0.022, "longest_run": "Our DFT code, LDA relaxation (2 atoms, 2,916 k-points, 5 steps): 6 s on 4 vCPUs (AMD EPYC)"}], "GGAs": [{"method": "AM05", "program": "VASP 6.6.1", "values": {"magnetic order": "none", "net spin moment": 0.0, "spin moment of Ir": 0.0}, "volume_above_measured_percent": -2.3}, {"method": "BLYP", "program": "our DFT code", "values": {"magnetic order": "none", "net spin moment": 0.0, "spin moment of Ir": 0.0}, "volume_above_measured_percent": 7.4, "vCPU_hours": 0.073, "longest_run": "Our DFT code, BLYP relaxation (2 atoms, 2,916 k-points, spin-polarised, 6 steps): 14 s on 4 vCPUs (AMD EPYC)"}, {"method": "PBE", "program": "VASP 6.6.1", "values": {"magnetic order": "none", "net spin moment": 0.0, "spin moment of Ir": 0.0}, "volume_above_measured_percent": 2.4}, {"method": "PBE", "program": "our DFT code", "values": {"magnetic order": "none", "net spin moment": 0.0, "spin moment of Ir": 0.0}, "volume_above_measured_percent": 2.4, "vCPU_hours": 0.04, "longest_run": "Our DFT code, PBE relaxation (2 atoms, 2,916 k-points, spin-polarised, 5 steps): 12 s on 4 vCPUs (AMD EPYC)"}, {"method": "PBEsol", "program": "our DFT code", "values": {"magnetic order": "none", "net spin moment": 0.0, "spin moment of Ir": 0.0}, "volume_above_measured_percent": -2.0, "vCPU_hours": 0.051, "longest_run": "Our DFT code, PBEsol relaxation (2 atoms, 2,916 k-points, spin-polarised, 7 steps): 16 s on 4 vCPUs (AMD EPYC)"}, {"method": "PBEsol", "program": "VASP 6.6.1", "values": {"magnetic order": "none", "net spin moment": 0.0, "spin moment of Ir": 0.0}, "volume_above_measured_percent": -2.0}, {"method": "revPBE", "program": "our DFT code", "values": {"magnetic order": "none", "net spin moment": 0.0, "spin moment of Ir": 0.0}, "volume_above_measured_percent": 4.1, "vCPU_hours": 0.051, "longest_run": "Our DFT code, revPBE relaxation (2 atoms, 2,916 k-points, spin-polarised, 7 steps): 16 s on 4 vCPUs (AMD EPYC)"}, {"method": "RPBE", "program": "our DFT code", "values": {"magnetic order": "none", "net spin moment": 0.0, "spin moment of Ir": 0.0}, "volume_above_measured_percent": 4.9, "vCPU_hours": 0.049, "longest_run": "Our DFT code, RPBE relaxation (2 atoms, 2,916 k-points, spin-polarised, 6 steps): 15 s on 4 vCPUs (AMD EPYC)"}], "GGAs with dispersion forces": [{"method": "BEEF-vdW", "program": "VASP 6.6.1", "values": {"magnetic order": "none", "net spin moment": 0.0, "spin moment of Ir": 0.0}, "volume_above_measured_percent": 3.4}, {"method": "optB86b-vdW", "program": "VASP 6.6.1", "values": {"magnetic order": "none", "net spin moment": 0.0, "spin moment of Ir": 0.0}, "volume_above_measured_percent": -0.1}, {"method": "optB88-vdW", "program": "VASP 6.6.1", "values": {"magnetic order": "none", "net spin moment": 0.0, "spin moment of Ir": 0.0}, "volume_above_measured_percent": 1.8}, {"method": "PBE+D3", "program": "our DFT code", "values": {"magnetic order": "none", "net spin moment": 0.0, "spin moment of Ir": 0.0}, "volume_above_measured_percent": -1.0, "vCPU_hours": 0.038, "longest_run": "Our DFT code, PBE+D3 relaxation (2 atoms, 2,916 k-points, spin-polarised, 5 steps): 11 s on 4 vCPUs (AMD EPYC)"}, {"method": "rev-vdW-DF2", "program": "VASP 6.6.1", "values": {"magnetic order": "none", "net spin moment": 0.0, "spin moment of Ir": 0.0}, "volume_above_measured_percent": 0.1}, {"method": "revPBE+D3", "program": "our DFT code", "values": {"magnetic order": "none", "net spin moment": 0.0, "spin moment of Ir": 0.0}, "volume_above_measured_percent": -2.0, "vCPU_hours": 0.051, "longest_run": "Our DFT code, revPBE+D3 relaxation (2 atoms, 2,916 k-points, spin-polarised, 7 steps): 16 s on 4 vCPUs (AMD EPYC)"}, {"method": "rVV10", "program": "VASP 6.6.1", "values": {"magnetic order": "none", "net spin moment": 0.0, "spin moment of Ir": 0.0}, "volume_above_measured_percent": 5.1}, {"method": "vdW-DF-cx", "program": "VASP 6.6.1", "values": {"magnetic order": "none", "net spin moment": 0.0, "spin moment of Ir": 0.0}, "volume_above_measured_percent": -1.4}, {"method": "vdW-DF2", "program": "VASP 6.6.1", "values": {"magnetic order": "none", "net spin moment": 0.0, "spin moment of Ir": 0.0}, "volume_above_measured_percent": 10.7}, {"method": "vdW-DF3-opt2", "program": "VASP 6.6.1", "values": {"magnetic order": "none", "net spin moment": 0.0, "spin moment of Ir": 0.0}, "volume_above_measured_percent": -0.3}], "meta-GGAs": [{"method": "LAK", "program": "VASP 6.6.1", "qualified_as": {"net spin moment": "in its own antiferromagnetic order"}, "values": {"magnetic order": "antiferromagnetic", "net spin moment": 0.0, "spin moment of Ir": 0.56}, "volume_above_measured_percent": 5.4}, {"method": "MS2", "program": "VASP 6.6.1", "values": {"magnetic order": "none", "net spin moment": 0.0, "spin moment of Ir": 0.0}, "volume_above_measured_percent": -2.1}, {"method": "OFR2", "program": "VASP 6.6.1", "values": {"magnetic order": "none", "net spin moment": 0.0, "spin moment of Ir": 0.0}, "volume_above_measured_percent": -1.3}, {"method": "revTPSS", "program": "VASP 6.6.1", "values": {"magnetic order": "none", "net spin moment": 0.0, "spin moment of Ir": 0.0}, "volume_above_measured_percent": -1.5}, {"method": "r²SCAN", "program": "our DFT code", "qualified_as": {"magnetic order": "undecided", "net spin moment": "in its own antiferromagnetic order"}, "values": {"magnetic order": "antiferromagnetic", "net spin moment": 0.0, "spin moment of Ir": 0.19}, "volume_above_measured_percent": 0.3}, {"method": "r²SCAN", "program": "VASP 6.6.1", "qualified_as": {"magnetic order": "undecided", "net spin moment": "in its own antiferromagnetic order"}, "values": {"magnetic order": "antiferromagnetic", "net spin moment": 0.0, "spin moment of Ir": 0.21}, "volume_above_measured_percent": 0.6}, {"method": "r²SCAN+D3", "program": "our DFT code", "qualified_as": {"magnetic order": "undecided", "net spin moment": "in its own antiferromagnetic order"}, "values": {"magnetic order": "antiferromagnetic", "net spin moment": 0.0, "spin moment of Ir": 0.18}, "volume_above_measured_percent": -1.1, "vCPU_hours": 0.39, "longest_run": "Our DFT code, r²SCAN+D3 single point with band energies (4 atoms, 2,744 k-points, bands at 270 k-points, spin-polarised): 25 s on 16 vCPUs (Intel Xeon)"}, {"method": "r²SCAN+D4", "program": "our DFT code", "qualified_as": {"magnetic order": "undecided", "net spin moment": "in its own antiferromagnetic order"}, "values": {"magnetic order": "antiferromagnetic", "net spin moment": 0.0, "spin moment of Ir": 0.18}, "volume_above_measured_percent": -0.7, "vCPU_hours": 0.34, "longest_run": "Our DFT code, r²SCAN+D4 single point with band energies (4 atoms, 2,744 k-points, bands at 270 k-points, spin-polarised): 23 s on 16 vCPUs (Intel Xeon)"}, {"method": "r²SCAN+rVV10", "program": "our DFT code", "qualified_as": {"magnetic order": "undecided", "net spin moment": "in its own antiferromagnetic order"}, "values": {"magnetic order": "antiferromagnetic", "net spin moment": 0.0, "spin moment of Ir": 0.18}, "volume_above_measured_percent": -1.0}, {"method": "SCAN", "program": "VASP 6.6.1", "qualified_as": {"magnetic order": "with moments that are too faint to trust"}, "values": {"magnetic order": "ferromagnetic", "net spin moment": 0.1, "spin moment of Ir": 0.11}, "volume_above_measured_percent": -1.8}], "hybrid functionals": [{"method": "B3LYP", "program": "our DFT code", "qualified_as": {"magnetic order": "undecided", "net spin moment": "in its own antiferromagnetic order"}, "values": {"magnetic order": "antiferromagnetic", "net spin moment": 0.0, "spin moment of Ir": 0.28}, "volume_above_measured_percent": 4.5, "vCPU_hours": 8.0, "longest_run": "Our DFT code, B3LYP relaxation (4 atoms, 512 k-points, spin-polarised, 6 steps): 14 min on 16 vCPUs (AMD EPYC)"}, {"method": "HSE06", "program": "our DFT code", "qualified_as": {"magnetic order": "undecided", "net spin moment": "in its own antiferromagnetic order"}, "values": {"magnetic order": "antiferromagnetic", "net spin moment": 0.0, "spin moment of Ir": 0.29}, "volume_above_measured_percent": 0.2, "vCPU_hours": 5.7, "longest_run": "Our DFT code, HSE06 relaxation (4 atoms, 512 k-points, spin-polarised, 4 steps): 7.7 min on 16 vCPUs (AMD EPYC)"}, {"method": "HSE06+D3", "program": "our DFT code", "qualified_as": {"magnetic order": "undecided", "net spin moment": "in its own antiferromagnetic order"}, "values": {"magnetic order": "antiferromagnetic", "net spin moment": 0.0, "spin moment of Ir": 0.26}, "volume_above_measured_percent": -4.5, "vCPU_hours": 8.1, "longest_run": "Our DFT code, HSE06+D3 relaxation (4 atoms, 512 k-points, spin-polarised, 6 steps): 18 min on 16 vCPUs (AMD EPYC)"}, {"method": "HSEsol", "program": "our DFT code", "qualified_as": {"magnetic order": "undecided", "net spin moment": "in its own antiferromagnetic order"}, "values": {"magnetic order": "antiferromagnetic", "net spin moment": 0.0, "spin moment of Ir": 0.26}, "volume_above_measured_percent": -2.6, "vCPU_hours": 8.8, "longest_run": "Our DFT code, HSEsol relaxation (4 atoms, 512 k-points, spin-polarised, 6 steps): 19 min on 16 vCPUs (Intel Xeon)"}, {"method": "r²SCAN0", "program": "our DFT code", "qualified_as": {"magnetic order": "undecided", "net spin moment": "in its own antiferromagnetic order"}, "notes": ["In a magnetic alloy or element, r²SCAN0 has several states of the d orbitals, and one of lower symmetry may lie below this one. In our tests in HSE06 one did in four of eight such metals, by 0.04 to 0.21 eV per atom. Opposed spins can themselves lower the symmetry and reach such a state, so the difference between the two orders may be off by as much."], "values": {"magnetic order": "antiferromagnetic", "net spin moment": 0.0, "spin moment of Ir": 0.47}, "volume_above_measured_percent": -0.4, "vCPU_hours": 7.9, "longest_run": "Our DFT code, r²SCAN0 relaxation (4 atoms, 512 k-points, spin-polarised, 4 steps): 9.4 min on 16 vCPUs (AMD EPYC)"}, {"method": "r²SCANh", "program": "our DFT code", "qualified_as": {"magnetic order": "undecided", "net spin moment": "in its own antiferromagnetic order"}, "notes": ["In a magnetic alloy or element, r²SCANh has several states of the d orbitals, and one of lower symmetry may lie below this one. In our tests in HSE06 one did in four of eight such metals, by 0.04 to 0.21 eV per atom. Opposed spins can themselves lower the symmetry and reach such a state, so the difference between the two orders may be off by as much."], "values": {"magnetic order": "antiferromagnetic", "net spin moment": 0.0, "spin moment of Ir": 0.33}, "volume_above_measured_percent": -0.1, "vCPU_hours": 6.0, "longest_run": "Our DFT code, r²SCANh relaxation (4 atoms, 512 k-points, spin-polarised, 4 steps): 12 min on 16 vCPUs (AMD EPYC)"}]}, "without_a_value": [{"methods": ["PBE0 in our DFT code"], "why": "It gave no result. The electrons lost their state as the crystal relaxed in PBE0."}, {"methods": ["HSE06 in VASP"], "why": "Our set-up doesn't run it."}, {"methods": ["r²SCAN in ABINIT"], "why": "Our set-up doesn't run it."}, {"methods": ["r²SCAN-L in VASP"], "why": "Our set-up doesn't run it."}]}